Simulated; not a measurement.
{"subject": "Diffusion of one Ni adatom on bare α-quartz SiO₂(0001), closed by siloxane bridges", "series": ["Adatoms on bare α-quartz SiO₂(0001), closed by siloxane bridges, in which the adatom changes", "Ni adatoms on bare faces of compounds and semiconductors, in which the substrate changes"], "substrate": "The cell has H₁₄O₇₇Si₃₅ and one adatom, in 12.88 × 12.88 Å at 120°, and is 23.4 Å high. The slab was cut from the bulk crystal, with five planes of Si. Its lowest layers are held at the bulk's places, and their cut bonds are capped with OH. Its top was annealed with the learned potential PET-MAD-S 1.6, and r²SCAN+rVV10 then chose among several forms. Its lattice constants are r²SCAN+rVV10's. Its highest filled level lies at its back. The clean slab was relaxed in each semilocal method, also from one random shake, which found nothing lower by over 0.02 eV.", "method": {"r²SCAN+rVV10": "Plane-wave PAW in the DFT code, with a cutoff of 570 eV (the middle of a smooth one), 2 × 2 k-points centred on Γ, Gaussian smearing of 0.01 eV extrapolated to zero, and a dipole correction. Spin is collinear, with a free moment. Each site and saddle is converged to 0.03 eV/Å on DFT's own forces, and each saddle's DFT curvature along its path is negative or nearly zero, unless a doubt says otherwise. Forces had an SCF tolerance of 1e-6 eV an atom, which is looser than the default. Each energy had the default, and the program's search for lower electronic states.", "rev-vdW-DF2": "Converged in the same way in the same cell, with a cutoff of 510 eV. It had a search of its own, from r²SCAN+rVV10's paths.", "PBEsol": "Converged in the same way in the same cell, with a cutoff of 510 eV. r²SCAN+rVV10's points didn't give its barriers, so it had a search of its own, from those paths.", "HSE06+D3(BJ)": "Single points on r²SCAN+rVV10's structures, at 510 eV, with the search for lower electronic states. D3 has its published weights, under which its coefficients can jump along a path, so the barriers are HSE06's without it. Only each route's highest saddle was repeated.", "search": "The learned potential PET-OMat-S v1.0.0, corrected to this case's 372 r²SCAN+rVV10 points, proposed the structures. From 18 unlike places it found 7 sites and traced 15 paths between sites. Exchange with the surface's atoms isn't covered. Every energy here is DFT's, but which sites a saddle joins, and the stability of each point in other directions, rest on that corrected potential. Routes that stop at a minimum beneath the surface weren't sought.", "left_out": "The energies have no zero-point or thermal part, and no spin–orbit coupling. The cell is neutral, and the surface has no defects but those named."}, "known_errors": ["Against 87 measured barriers on flat faces, mostly of metals, r²SCAN+rVV10's median error is 26% (0.08 eV), more often too high than too low, which misses our mark of 20%. Between cases that share an adatom or a substrate and differ by over 0.1 eV, it has the right order in 169 of 186 pairs, with a mean error of 47% of the mean difference. The measurements have errors too, and those of different laboratories sometimes differ severalfold. Only 9 of them aren't on metals (Ge(001), Si(001), TiO2(110), graphene), and there the median error is 31% (0.09 eV), or 26% in PBEsol.", "Against 26 measured adsorption energies of metal atoms, nearly all on metals, r²SCAN+rVV10's median error is 26% (0.53 eV; always guessing the measured median gives 15%), and it binds too strongly in 21. That misses our mark of 10%.", "A harder search from other starts, begun on another potential, was made for 19 random cases of this sort (4 slower ones, on the less symmetric faces above all, had not ended, and may do worse). It changed 1 of 18 barriers by over 0.03 eV (+0.12 eV), and 3 more had a value in only one of the searches. Rearranged structures are only met by chance, and it met one over 0.1 eV below the usual search's lowest in 4 of those cases. In one its lowest site was 0.1 eV (3%) lower.", "Thicker or wider slabs of this sort weren't tried with an adatom."], "meanings": "An adsorption energy is from the clean slab and the free atom, and is negative where the atom binds. A barrier for hopping is the highest saddle on the lowest route that was found from the adatom's lowest site to a copy of it, less that site's energy. A structure counts as rearranged, and not as a site, if an atom of the slab has left its place, or if the adatom lies over 2 Å below where it would touch the slab from above (by covalent radii).", "doubts": ["Some of these results are doubtful; see the notes after them."], "energies_eV": {"adsorption energy": {"PBEsol": -1.919}}, "not_found": ["r²SCAN+rVV10 has no barrier for hopping in the easiest direction, as it didn't converge on a saddle at the top of the path.", "PBEsol has no barrier for hopping in the easiest direction, as it didn't converge on a saddle at the top of the path.", "The barrier for hopping in the easiest direction isn't given in rev-vdW-DF2, as its search traced no route from its lowest known site. ", "PBEsol has no barrier for hopping in any other direction, as it didn't converge on a saddle at the top of the path.", "The barrier for hopping in any other direction isn't given in r²SCAN+rVV10, as its search traced no route from its lowest known site. ", "The barrier for hopping in any other direction isn't given in rev-vdW-DF2, as its search traced no route from its lowest known site. ", "HSE06 has no barrier for hopping in any other direction, as it puts the saddle's structure 0.012 eV below the site's.", "The adsorption energy isn't given in r²SCAN+rVV10 and rev-vdW-DF2, as a site from another search is lower.", "The adsorption energy isn't given in HSE06+D3(BJ), as it only repeated a site that isn't r²SCAN+rVV10's lowest."], "sites_and_saddles_in_r²SCAN+rVV10": {"lowest site": {"nearest_neighbours_A": "1 O at 2.17", "height_over_the_clean_slab's_outermost_atom_A": 2.07, "most_displaced_atom_of_the_slab": "O, by 0.02 Å", "adatom's_Bader_charge_e": 0.04, "adatom's_Hirshfeld_moment_muB": 1.92, "cell's_moment_muB": 2.0, "highest_filled_and_lowest_empty_level_at_the_sampled_k_points_from_the_vacuum_eV": {"r²SCAN+rVV10": [-4.46, -3.3], "HSE06+D3(BJ)": [-4.55, -2.59]}, "atoms_around_the_adatom_A": "Ni 0.00 0.00 0.00; O 0.06 -0.64 -2.07; Si 1.54 -0.93 -2.70; Si -1.22 -1.42 -2.72; O 1.12 2.43 -2.16; O -2.56 -0.76 -2.16; O 2.56 0.23 -2.32; O -2.04 1.81 -2.30; O 2.04 -2.35 -2.15; O -1.12 -2.96 -2.30; Si 2.48 1.78 -2.72; Si -3.09 0.67 -2.70"}, "saddle of the hop in another direction, whose barrier isn't given": {"nearest_neighbours_A": "1 O at 3.11, 1 O at 3.45, 1 O at 3.63, 1 Si at 3.67, 1 Si at 3.79", "height_over_the_clean_slab's_outermost_atom_A": 2.79, "most_displaced_atom_of_the_slab": "O, by 0.01 Å", "adatom's_Bader_charge_e": 0.04, "adatom's_Hirshfeld_moment_muB": 1.96, "cell's_moment_muB": 2.0, "highest_filled_and_lowest_empty_level_at_the_sampled_k_points_from_the_vacuum_eV": {"r²SCAN+rVV10": [-4.83, -4.04], "HSE06+D3(BJ)": [-4.96, -2.99]}, "adatom's_rough_share_of_the_motion_along_the_path": 0.99, "atoms_around_the_adatom_A": "Ni 0.00 0.00 0.00; O 0.72 -0.11 -3.03; O -1.77 -0.98 -2.80; O -0.71 2.10 -2.88; Si -0.31 -1.27 -3.43; Si 0.64 1.45 -3.44; O 0.21 -2.68 -2.88; O 1.91 2.21 -2.80"}, "other site 1": {"nearest_neighbours_A": "1 O at 2.19, 1 Si at 3.21", "height_over_the_clean_slab's_outermost_atom_A": 2.04, "most_displaced_atom_of_the_slab": "O, by 0.03 Å", "adatom's_Bader_charge_e": 0.05, "adatom's_Hirshfeld_moment_muB": 1.92, "cell's_moment_muB": 2.0, "highest_filled_and_lowest_empty_level_at_the_sampled_k_points_from_the_vacuum_eV": {"r²SCAN+rVV10": [-4.45, -3.3]}}}, "in_the_other_searches": {"rev-vdW-DF2": {"saddle of the easiest hop": {"nearest_neighbours_A": "1 O at 3.00, 1 O at 3.29, 1 Si at 3.62, 1 O at 3.69, 1 Si at 3.81", "size_of_the_adatom's_moment_muB": 1.92}}, "PBEsol": {"lowest site": {"nearest_neighbours_A": "1 O at 1.82, 1 O at 1.83, 1 Si at 2.30, 1 Si at 2.37", "size_of_the_adatom's_moment_muB": 0.0}}}, "clean_surface": {"band_edges_on_a_Γ_centred_3x3_mesh_from_the_vacuum_eV": {"r²SCAN+rVV10": [-8.75, -2.25], "HSE06+D3(BJ)": [-9.68, -1.99]}, "the_same_at_the_k_points_of_the_adatom's_runs,_which_can_miss_the_edges": {"r²SCAN+rVV10": [-8.75, -2.25], "HSE06+D3(BJ)": [-9.68, -1.99]}}, "free_atom": {"moment_muB": {"r²SCAN+rVV10": 2.0, "rev-vdW-DF2": 2.0, "PBEsol": 2.0, "HSE06+D3(BJ)": 2.0}}, "notes_on_the_results": {"doubts": ["The search in r²SCAN+rVV10 ended with a site or path that DFT hadn't converged and that might change a barrier.", "r²SCAN+rVV10 converged on a lower minimum than the one given, which the search's last paths don't include, so it may have missed a lower site.", "For the free atom, the program warned in rev-vdW-DF2 that it couldn't confirm the electronic state as the lowest.", "The methods give the adatom unlike spins at its lowest site, with 1.9 μB in r²SCAN+rVV10, 1.9 μB in rev-vdW-DF2, 0.0 μB in PBEsol and 1.9 μB in HSE06+D3(BJ)."]}, "run_times": ["r²SCAN+rVV10 relaxation of a clean slab (126 atoms): 133 s on 16 vCPUs (AMD EPYC).", "search for sites and paths on the learned potential PET-OMat-S v1.0.0 (127 atoms): 608 s on 16 vCPUs (AMD EPYC).", "r²SCAN+rVV10 single points that steer the search in the DFT code, 39 runs (127 atoms): 158 to 8,154 s each on 16 vCPUs (AMD EPYC, AMD EPYC 9755, Intel Xeon, Intel Xeon 6975P-C, Intel Xeon Platinum 8488C).", "search for sites and paths on the learned potential PET-OMat-S v1.0.0, corrected to the DFT points so far, 39 runs (127 atoms): 341 to 8,779 s each on 16 vCPUs (AMD EPYC, Intel Xeon).", "r²SCAN+rVV10 points that settle a minimum, and its search for lower states, in the DFT code (127 atoms): 8,617 s on 16 vCPUs (Intel Xeon Platinum 8259CL).", "r²SCAN+rVV10 points that settle a saddle, and its search for lower states, in the DFT code, 8 runs (127 atoms): 653 to 13,284 s each on 16 vCPUs (AMD EPYC, AMD EPYC 9755, Intel Xeon).", "r²SCAN+rVV10 single points that steer the search in the DFT code, 16 runs (127 atoms): 23 to 163 s each on one H100.", "r²SCAN+rVV10 points that settle a minimum, and its search for lower states, in the DFT code, 3 runs (127 atoms): 58 to 187 s each on one H100.", "r²SCAN+rVV10 points that settle a saddle, and its search for lower states, in the DFT code, 19 runs (127 atoms): 46 to 972 s each on one H100.", "r²SCAN+rVV10 single point of a clean slab, with the search for lower states, in the DFT code (126 atoms): 94 s on 16 vCPUs (AMD EPYC).", "r²SCAN+rVV10 states of a free atom in the DFT code (1 atoms): 123 s on 8 vCPUs (AMD EPYC).", "r²SCAN+rVV10 single point of a clean slab, for its band edges, in the DFT code (126 atoms): 9 s on one H200.", "r²SCAN+rVV10 single points for the adatom's vibrations in the DFT code, 2 runs (127 atoms): 74 to 78 s each on one H100.", "rev-vdW-DF2 relaxation of a clean slab, 2 runs (126 atoms): 51 to 111 s each on 16 vCPUs (AMD EPYC).", "rev-vdW-DF2 single point of a clean slab, with the search for lower states, in the DFT code (126 atoms): 117 s on 16 vCPUs (AMD EPYC).", "rev-vdW-DF2 states of a free atom in the DFT code (1 atoms): 324 s on 8 vCPUs (AMD EPYC).", "rev-vdW-DF2 points that settle a minimum, and its search for lower states, in the DFT code, 6 runs (127 atoms): 45 to 169 s each on one H100.", "rev-vdW-DF2 points that settle a saddle, and its search for lower states, in the DFT code, 37 runs (127 atoms): 59 to 618 s each on one H100.", "rev-vdW-DF2 single points that steer the search in the DFT code, 41 runs (127 atoms): 19 to 69 s each on one H100.", "PBEsol relaxation of a clean slab, 2 runs (126 atoms): 35 to 86 s each on 16 vCPUs (AMD EPYC).", "PBEsol single point of a clean slab, with the search for lower states, in the DFT code (126 atoms): 106 s on 16 vCPUs (AMD EPYC).", "PBEsol states of a free atom in the DFT code (1 atoms): 27 s on 8 vCPUs (AMD EPYC).", "PBEsol points that settle a minimum, and its search for lower states, in the DFT code, 5 runs (127 atoms): 58 to 167 s each on one H100.", "PBEsol points that settle a saddle, and its search for lower states, in the DFT code, 30 runs (127 atoms): 42 to 168 s each on one H100.", "PBEsol single points that steer the search in the DFT code, 53 runs (127 atoms): 12 to 58 s each on one H100.", "HSE06+D3(BJ) single point of a clean slab, with the search for lower states, in the DFT code (126 atoms): 33 s on one H200.", "HSE06+D3(BJ) states of a free atom in the DFT code (1 atoms): 253 s on 8 vCPUs (AMD EPYC).", "HSE06+D3(BJ) single point of a clean slab, for its band edges, in the DFT code (126 atoms): 13 s on one H100.", "HSE06+D3(BJ) single points, with the search for lower states, in the DFT code (127 atoms): 244 s on one H100."]}